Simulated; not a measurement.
{"formula": "K3(CO3)F", "space_group": "R-3c", "property": "Bader charges", "method": {"name": "r²SCAN, with Bader's analysis of the density", "program": "our DFT code", "known_error": "In our tests on over 100 crystals, our DFT code's and VASP's mean charges of an element differed by 0.01 e in the median, and by about 0.3 e at most, in perchlorates, where our DFT code's match a calculation with all the electrons."}, "notes": ["A Bader charge is not an oxidation state: in a salt it's usually smaller, and in an alloy it also counts how the atoms share the space.", "Our own script averages the atoms' charges, and gives any maximum of the density on a bond between two like atoms of a non-metal or metalloid to those atoms.", "The remaining notes are on the crystal's structure and ground state.", "The gap in r²SCAN is typically 20 to 30% too narrow, by our tests."], "values": {"mean_charges_e": {"K": 0.87, "C": 2.29, "O": -1.34, "F": -0.87}, "mean_basin_volumes_Å3": {"K": 18.9, "C": 3.8, "O": 17.1, "F": 16.0}}, "structure": {"cell": {"a": 7.421, "c": 16.106}, "sites": [["K", "18e", 0.4305, 0, 0.25], ["C", "6a", 0, 0, 0.25], ["O", "18e", 0.8254, 0, 0.25], ["F", "6b", 0, 0, 0]], "relaxed_in": "r²SCAN", "starting_structure": "a measured one from the Crystallography Open Database"}, "ground_state": {"method": "r²SCAN", "program": "our DFT code", "energy_above_hull_meV_per_atom": 3, "magnetic_order": "none"}, "run_times": {"this_property": ["Our DFT code, r²SCAN single point with Bader charges (16 atoms, 175 k-points): 11 s on 4 vCPUs (AMD EPYC)."]}}